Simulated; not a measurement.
{"formula": "In6WO12", "space_group": "R-3", "property": "band gap", "method": {"name": "HSE06, without phonons or spin–orbit coupling, but for the values that name the coupling", "program": "dft", "known_error": "In our tests on 25 oxides of early transition metals to which it gave 2 to 4 eV, HSE06 missed the measured gap, mostly an edge of absorption, by 0.4 eV on average, and was usually too wide."}, "notes": ["The change that spin–orbit coupling makes to the gap is from HSE06 made self-consistent with it.", "Coordinates of k are in the reciprocal axes of the conventional cell."], "values": {"band_gap_eV": 3.7, "gap_type": "indirect, but nearly direct", "valence_top_at": "zone-boundary point k = (0, 1, 0.5)", "conduction_bottom_at": "Γ", "least_direct_gap_eV": 3.72, "least_direct_gap_at": "Γ", "band_gap_with_spin_orbit_eV": 3.7, "least_direct_gap_with_spin_orbit_eV": 3.72}, "structure": {"cell": {"a": 9.518, "c": 8.95}, "sites": [["In", "18f", 0.0331, 0.2493, 0.6442], ["W", "3a", 0, 0, 0], ["O", "18f", 0.0167, 0.1766, 0.8813], ["O", "18f", 0.0193, 0.2186, 0.3945]], "relaxed_in": "r²SCAN", "starting_structure": "a measured one from the Crystallography Open Database"}, "ground_state": {"method": "r²SCAN", "program": "dft", "energy_above_hull_meV_per_atom": 7, "band_gap_eV": 2.71, "band_gap_with_spin_orbit_eV": 2.71, "magnetic_order": "none"}, "run_times": {"this_property": ["HSE06 single point (19 atoms, 54 k-points): 39 s on 16 vCPUs (AMD EPYC).", "HSE06 single point with band energies (19 atoms, 3×3×3 k-mesh, bands at 2 k-points): 45 s on 16 vCPUs (AMD EPYC).", "HSE06+SOC single point with band energies (19 atoms, 3×3×3 k-mesh, bands at 2 k-points): 89 s on 32 vCPUs (AMD EPYC).", "Together these used 70 vCPU-minutes."]}}